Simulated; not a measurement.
{"formula": "In2O3", "space_group": "Ia-3", "property": "relaxed structure and ground state", "method": {"name": "r²SCAN0", "program": "dft", "in_general": "The crystal is relaxed with density functional theory in a plane-wave PAW code, using r²SCAN0, a hybrid of r²SCAN with a quarter of exact exchange, with spin. DFT starts from a learned potential's guess (PET-MAD or PET-OMat) where that lies near the starting structure, and from the starting structure too where the guess goes far. A few collinear magnetic orders are tried wherever a moment survives, and the relaxation keeps the starting symmetry unless such an order lowers it. All this is at 0 K, for perfectly ordered crystals, without zero-point energy, spin–orbit coupling, a Hubbard U or long-range dispersion forces. Here r²SCAN relaxes each crystal first and searches its magnetic orders. r²SCAN0 then relaxes it again on a coarser k-mesh, and its energy is corrected to the usual mesh by the change that r²SCAN shows between the two. In HSE06, where we tested it, that leaves an error of about 2 meV per atom in an insulator, and up to 20 in a metal. Where both functionals give a crystal no moments and a gap of over 0.15 eV, and r²SCAN shows that the coarser mesh displaces its structure, that is corrected in the same way."}, "structure": {"cell": {"a": 10.075}, "sites": [["In", "8a", 0, 0, 0], ["In", "24d", 0.2839, 0, 0.25], ["O", "48e", 0.0955, 0.1402, 0.6321]], "relaxed_in": "r²SCAN0", "starting_structure": "a measured one from the Crystallography Open Database", "before_relaxation": {"space_group": "Ia-3", "cell": {"a": 10.117}, "sites": [["In", "8a", 0, 0, 0], ["In", "24d", 0.2837, 0, 0.25], ["O", "48e", 0.0942, 0.1412, 0.6296]]}}, "values": {"volume_Å3_per_atom": 12.78, "density_g_per_cm3": 7.21, "formation_energy_eV_per_atom": -1.859, "band_gap_eV": 3.82, "least_direct_gap_eV": 3.82, "magnetic_order": "none"}, "measured": ["Measured at an unlisted temperature: a = 10.117 Å (Marezio, Acta Crystallographica, 1966; COD 2310009). The relaxed volume is 1.2% smaller. In the measured cell, the relaxed fractional coordinates put every atom within 0.03 Å of its measured place."], "notes_on_the_results": {"notes": ["Relaxed In₂O₃: space group Ia-3, 40 atoms in the primitive cell, 12.78 Å³ per atom, 7.21 g/cm³", "Neighbours: In1 has 6 O at 2.17 Å [InO₆ octahedron, angles 81 to 99°]. In2 has 6 O (2 at 2.12, 2 at 2.19 and 2 at 2.21 Å). O has 4 In at 2.12 to 2.21 Å. The shortest In–In distance is 3.33 Å.", "Formation energy: −1.859 eV per atom, from tetragonal In (space group I4/mmm) and O₂ molecules.", "Magnetism: no moments.", "r²SCAN had relaxed the crystal to 13.10 Å³ per atom.", "Band gap (r²SCAN0): 3.82 eV, direct, at Γ. On this structure r²SCAN's gap is 1.80 eV, and direct."]}, "run_times": {"this_calculation": ["The learned potential PET-MAD, first guess at the structure, which DFT may not use (40 atoms): 16 s on 4 vCPUs (Intel Xeon).", "r²SCAN single point, 2 runs (40 atoms, 3×3×3 k-mesh): 11 s and 43 s (spin-polarised) on 4 vCPUs.", "r²SCAN single point (40 atoms, 5×5×5 k-mesh): 3 s on one H100 GPU.", "r²SCAN single point (40 atoms, 5×5×5 k-mesh): 6 s on 16 vCPUs (AMD EPYC).", "r²SCAN relaxation (40 atoms, 3×3×3 k-mesh, 6 steps): 6 s on one H100 GPU.", "r²SCAN0 relaxation (40 atoms, 3×3×3 k-mesh, 4 steps): 3.2 min on 32 vCPUs (AMD EPYC).", "r²SCAN single point with band energies (40 atoms, 3×3×3 k-mesh, bands at 25 k-points): 16 s on 16 vCPUs (AMD EPYC).", "r²SCAN single point with band energies (40 atoms, 3×3×3 k-mesh, bands at 2 k-points): 17 s on 4 vCPUs (AMD EPYC).", "r²SCAN0 single point (40 atoms, 3×3×3 k-mesh): 43 s on 16 vCPUs (AMD EPYC).", "Together these used 2.1 vCPU-hours and 8 s of an H100."]}}